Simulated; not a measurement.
{"material": "amorphous SiO₂/largely crystalline HfO₂ with an oxide layer of 50% Be and 50% Ra", "family": "dipole layers between amorphous silica and largely crystalline hafnia", "design": {"dopant": "Ra", "codopant": "Be", "share": 50}, "added_cations_1e14_per_cm2": {"Be": 3.63, "Ra": 3.63}, "method": "Learned potentials made this structure. NEP89 quenched the two films, and PET-MAD relaxed them, and then, with every mass set to 25 u, melted the middle of the stack at 5000 K, held it at 3200 K for 4.5 ps, cooled it to 1400 K in 9 ps and then to 100 K, and relaxed it. r²SCAN at 500 eV (PAW, Γ point, dipole correction) then relaxed it for up to 12 steps, towards 0.12 eV/Å. Atoms tagged 0 stayed where the potentials put them, and those tagged 2 moved as one body. The undoped stacks' and crystalline oxides' values were calculated beforehand in the DFT code, with the same PAW files. A threshold shift is the vacuum step of a blank, which is the same stack with a layer of HfO₂, less this stack's.", "check_against_measurements": "This method missed its check: for six elements, differences between mean shifts were 0.32 V off, where 0.25 was allowed and predicting no change gives 0.44. That supports a large change's direction, and not its size. The other quantities are unchecked. No measured shift was compared for Be. No measured shift was compared for Ra.", "limits": "There is no silicon channel, gate metal or fixed charge, and the layer was put at the interface by hand. The potentials have no explicit long-range electrostatics. PET-MAD's energies favour large dipoles more than r²SCAN's do, so it probably exaggerates differences between layers. The slab's free faces can set its gap. The melt's height is fixed by an assumed volume for each oxide, which the added thickness mostly repeats.", "note": "This is one small glass. Its step scatters from glass to glass by 0.6 to 1.2 V, depending on the layer, so only the mean of many is a prediction. A state's shares are as the DFT code divides it among the atoms, and another division would give other shares.", "zero_of_the_shifts": "The blank only adds HfO₂ to HfO₂, which should shift nothing, yet its vacuum step lies 0.26 ± 0.05 V from that of the stack with no layer, for an unknown cause. So the zero of these shifts is unsure by about that much, and those from the blank were mostly more negative than the measured ones.", "threshold_shift_of_all_cells_V": {"mean": -0.628, "standard_error": 0.077, "cells": 128, "mean_from_the_stack_with_no_layer": -0.363}, "r2SCAN": {"vacuum_step_hafnia_less_silica_eV": -0.507, "slab_gap_eV": 3.51, "highest_filled_state_shares": {"Si": 0.0, "O": 0.94, "Hf": 0.05, "Be": 0.0, "Ra": 0.0}, "lowest_empty_state_shares": {"Si": 0.06, "O": 0.61, "Hf": 0.07, "Be": 0.02, "Ra": 0.24}, "threshold_shift_V": -1.798, "largest_force_left_eV_per_angstrom": 0.104, "dopants": {"Be": {"effective_coordination_number": 3.06, "oxygen_bond_angstrom": 1.586, "share_of_its_oxygens_on_Si": 0.67, "share_of_its_oxygens_on_Hf": 0.42}, "Ra": {"effective_coordination_number": 4.64, "oxygen_bond_angstrom": 2.75, "share_of_its_oxygens_on_Si": 0.44, "share_of_its_oxygens_on_Hf": 0.89}}, "Si_O_Si_bridges": 40, "oxygens_on_one_Si": 16, "O_O_bonds": 0}, "structure_from_the_learned_potentials": {"cell_angstrom": [10.5, 10.5, 29.0], "elements": "Si O Si Si Si O O Si O O Si O O O O O Si O Si O O O O Si O Si Si O O O O Si O O O Si Si Si O O O Si Si Si Si O Si O O O O O O Si O O Si O O O O O O O O O Si O O Si O O Hf Hf O O O O Hf O Hf O O O O O O O Hf O O O O Hf Hf O O O Hf Hf O O Hf Hf O O O Hf O O O O O O O Hf Hf O Hf O O O O O O O O Hf O Hf O Hf Hf O O Hf O Hf O Hf O Hf Hf O Be Ra Ra O Be O O Be O Ra O O Ra Be O O", "tags": "0001010000011000011101010110001101000011101101101010110000110100111010112122212111221112112122221221222122112211222122111122111212112112212211111111111111111111", "positions_angstrom": [[4.517, 4.554, 6.3], [3.075, 4.313, 6.993], [4.161, 9.939, 6.317], [7.948, 0.278, 12.352], [8.043, 7.101, 6.382], [4.232, 0.563, 10.326], [4.951, 3.144, 5.643], [3.866, 0.668, 8.798], [1.1, 3.578, 8.66], [8.564, 9.489, 8.748], [5.426, 1.963, 6.66], [8.116, 9.858, 13.697], [6.836, 3.656, 11.35], [9.339, 2.092, 8.388], [1.422, 2.11, 6.552], [8.844, 5.83, 5.786], [1.598, 0.598, 7.133], [9.061, 10.224, 11.27], [4.918, 0.702, 11.752], [8.41, 1.749, 12.774], [9.036, 8.365, 6.444], [4.682, 2.25, 12.196], [6.899, 2.22, 7.226], [1.823, 6.666, 13.652], [2.257, 0.732, 8.611], [7.22, 6.621, 10.962], [8.962, 8.966, 10.218], [7.51, 6.721, 7.88], [4.508, 1.939, 8.014], [8.569, 0.456, 6.491], [0.562, 7.244, 12.762], [1.05, 7.573, 11.207], [5.689, 4.797, 7.406], [6.321, 6.424, 12.269], [2.621, 10.382, 6.097], [6.006, 6.187, 8.179], [9.541, 4.578, 6.501], [8.461, 1.982, 7.007], [4.351, 7.758, 11.316], [6.005, 6.206, 9.833], [7.693, 8.125, 10.73], [9.264, 9.726, 7.281], [5.415, 3.744, 12.192], [3.419, 8.689, 12.168], [1.624, 3.633, 7.107], [4.334, 4.854, 11.563], [1.007, 3.289, 18.102], [5.227, 0.574, 5.845], [6.458, 0.259, 11.728], [0.638, 4.596, 6.242], [2.314, 5.227, 13.166], [5.017, 7.252, 7.458], [1.939, 6.298, 10.786], [7.828, 0.085, 15.17], [9.304, 4.631, 8.135], [4.519, 5.859, 5.308], [5.155, 7.275, 5.831], [0.322, 10.137, 7.326], [10.315, 8.072, 10.28], [4.065, 10.135, 12.668], [6.736, 7.377, 5.448], [1.516, 6.82, 15.208], [4.384, 8.617, 5.41], [4.37, 9.854, 7.956], [1.984, 8.947, 11.415], [8.482, 5.636, 10.911], [8.431, 4.137, 11.56], [8.979, 3.137, 5.985], [5.388, 10.099, 17.793], [10.008, 3.449, 9.02], [5.842, 3.898, 13.759], [9.596, 3.414, 10.613], [3.693, 2.823, 22.171], [1.818, 6.278, 19.465], [8.936, 1.412, 21.686], [3.695, 1.451, 23.646], [1.945, 3.941, 21.869], [0.226, 0.205, 19.762], [0.194, 2.826, 22.166], [1.914, 7.559, 17.985], [2.126, 1.041, 19.59], [5.298, 2.478, 17.808], [5.441, 1.412, 21.685], [3.69, 6.711, 23.616], [2.036, 10.054, 17.987], [0.184, 7.79, 20.028], [7.118, 7.799, 20.025], [1.948, 9.198, 21.857], [6.948, 3.509, 18.174], [0.548, 2.737, 19.573], [7.193, 4.271, 23.69], [7.306, 2.679, 20.047], [3.69, 4.269, 23.691], [0.196, 8.081, 22.137], [5.441, 5.419, 23.255], [8.942, 3.938, 21.875], [10.454, 5.397, 19.074], [3.699, 9.507, 23.675], [8.946, 0.156, 23.263], [7.061, 9.106, 18.274], [5.441, 3.939, 21.879], [0.195, 4.271, 23.684], [7.196, 8.078, 22.142], [3.828, 8.983, 18.362], [0.192, 6.711, 23.609], [5.439, 6.666, 21.663], [3.911, 0.02, 19.844], [8.878, 6.464, 19.62], [5.45, 9.196, 21.86], [1.945, 6.671, 21.659], [10.5, 8.886, 16.453], [3.527, 2.613, 20.113], [7.19, 1.453, 23.647], [0.197, 9.508, 23.675], [0.195, 1.452, 23.636], [8.643, 1.08, 19.634], [3.697, 8.078, 22.139], [7.19, 6.711, 23.618], [7.548, 3.011, 14.369], [3.789, 7.78, 19.992], [7.366, 9.377, 16.116], [8.84, 10.072, 18.302], [8.937, 6.667, 21.66], [7.2, 9.508, 23.681], [8.473, 2.138, 17.919], [7.339, 5.24, 19.303], [6.879, 0.042, 19.846], [1.945, 5.419, 23.248], [5.534, 7.598, 17.961], [7.19, 2.825, 22.172], [0.044, 3.147, 16.809], [5.46, 6.343, 19.51], [8.943, 5.419, 23.25], [5.332, 4.954, 17.926], [3.653, 5.307, 19.79], [5.448, 0.157, 23.264], [1.949, 1.414, 21.684], [3.808, 3.707, 18.514], [8.945, 9.196, 21.858], [1.948, 0.157, 23.261], [6.634, 1.196, 14.825], [0.122, 9.105, 18.437], [1.835, 8.804, 15.822], [9.036, 1.221, 15.456], [5.397, 0.426, 20.346], [0.669, 1.227, 13.105], [5.56, 7.12, 15.212], [8.774, 7.55, 17.987], [9.353, 2.151, 16.684], [1.896, 10.411, 14.74], [2.322, 2.234, 17.836], [4.997, 6.376, 11.351], [3.04, 7.84, 13.549], [9.822, 5.922, 16.203], [8.753, 4.191, 13.154], [3.782, 8.744, 16.247], [4.248, 0.968, 15.864], [2.77, 5.341, 11.696], [7.684, 3.906, 16.116], [1.984, 4.632, 17.983]]}, "structure_after_r2SCAN": {"cell_angstrom": [10.5, 10.5, 29.0], "elements": "Si O Si Si Si O O Si O O Si O O O O O Si O Si O O O O Si O Si Si O O O O Si O O O Si Si Si O O O Si Si Si Si O Si O O O O O O Si O O Si O O O O O O O O O Si O O Si O O Hf Hf O O O O Hf O Hf O O O O O O O Hf O O O O Hf Hf O O O Hf Hf O O Hf Hf O O O Hf O O O O O O O Hf Hf O Hf O O O O O O O O Hf O Hf O Hf Hf O O Hf O Hf O Hf O Hf Hf O Be Ra Ra O Be O O Be O Ra O O Ra Be O O", "tags": "0001010000011000011101010110001101000011101101101010110000110100111010112122212111221112112122221221222122112211222122111122111212112112212211111111111111111111", "positions_angstrom": [[4.517, 4.554, 6.3], [3.075, 4.313, 6.993], [4.161, 9.939, 6.317], [7.954, 0.269, 12.28], [8.043, 7.101, 6.382], [4.252, 0.545, 10.302], [4.951, 3.144, 5.643], [3.866, 0.668, 8.798], [1.1, 3.578, 8.66], [8.564, 9.489, 8.748], [5.426, 1.963, 6.66], [8.112, 9.89, 13.644], [6.834, 3.65, 11.325], [9.339, 2.092, 8.388], [1.422, 2.11, 6.552], [8.844, 5.83, 5.786], [1.598, 0.598, 7.133], [9.11, 10.2, 11.247], [4.953, 0.677, 11.728], [8.353, 1.775, 12.647], [9.036, 8.365, 6.444], [4.714, 2.233, 12.131], [6.899, 2.22, 7.226], [1.758, 6.693, 13.52], [2.257, 0.732, 8.611], [7.246, 6.591, 10.971], [9.002, 8.948, 10.202], [7.51, 6.721, 7.88], [4.508, 1.939, 8.014], [8.569, 0.456, 6.491], [0.552, 7.265, 12.567], [1.113, 7.593, 11.046], [5.689, 4.797, 7.406], [6.323, 6.386, 12.25], [2.621, 10.382, 6.097], [6.006, 6.187, 8.179], [9.541, 4.578, 6.501], [8.461, 1.982, 7.007], [4.396, 7.753, 11.241], [6.036, 6.184, 9.814], [7.761, 8.078, 10.726], [9.264, 9.726, 7.281], [5.399, 3.746, 12.142], [3.453, 8.675, 12.099], [1.624, 3.633, 7.107], [4.329, 4.851, 11.498], [0.731, 3.266, 18.055], [5.227, 0.574, 5.845], [6.484, 0.215, 11.609], [0.638, 4.596, 6.242], [2.271, 5.246, 13.053], [5.017, 7.252, 7.458], [1.981, 6.297, 10.637], [7.654, 0.119, 15.062], [9.304, 4.631, 8.135], [4.519, 5.859, 5.308], [5.155, 7.275, 5.831], [0.322, 10.137, 7.326], [10.376, 8.093, 10.118], [4.105, 10.106, 12.634], [6.736, 7.377, 5.448], [1.354, 6.829, 15.051], [4.384, 8.617, 5.41], [4.37, 9.854, 7.956], [2.058, 8.942, 11.274], [8.502, 5.599, 10.921], [8.428, 4.1, 11.573], [8.979, 3.137, 5.985], [5.093, 9.991, 17.737], [10.008, 3.449, 9.02], [5.762, 3.937, 13.717], [9.613, 3.405, 10.608], [3.416, 2.671, 22.088], [1.561, 6.154, 19.395], [8.659, 1.26, 21.602], [3.418, 1.299, 23.562], [1.669, 3.789, 21.785], [-0.016, 0.077, 19.675], [-0.083, 2.674, 22.083], [1.622, 7.454, 17.948], [1.848, 0.934, 19.478], [5.061, 2.385, 17.717], [5.165, 1.26, 21.602], [3.414, 6.558, 23.533], [1.767, 9.959, 17.849], [-0.114, 7.642, 19.947], [6.857, 7.664, 19.945], [1.671, 9.046, 21.774], [6.709, 3.391, 18.115], [0.3, 2.641, 19.51], [6.917, 4.119, 23.606], [7.023, 2.535, 19.969], [3.413, 4.116, 23.608], [-0.08, 7.929, 22.054], [5.165, 5.267, 23.171], [8.665, 3.786, 21.791], [10.182, 5.246, 18.967], [3.422, 9.355, 23.592], [8.669, 0.004, 23.179], [6.783, 9.011, 18.151], [5.164, 3.787, 21.796], [-0.081, 4.119, 23.6], [6.919, 7.925, 22.058], [3.549, 8.861, 18.28], [-0.084, 6.559, 23.526], [5.162, 6.514, 21.58], [3.613, -0.109, 19.78], [8.605, 6.337, 19.517], [5.174, 9.043, 21.776], [1.669, 6.518, 21.575], [10.232, 8.769, 16.373], [3.265, 2.475, 20.027], [6.914, 1.301, 23.563], [-0.079, 9.356, 23.592], [-0.082, 1.3, 23.553], [8.369, 0.936, 19.562], [3.421, 7.926, 22.055], [6.914, 6.559, 23.534], [7.448, 2.97, 14.313], [3.5, 7.635, 19.909], [7.134, 9.516, 16.071], [8.582, 9.914, 18.283], [8.661, 6.515, 21.576], [6.923, 9.356, 23.597], [8.238, 2.021, 17.869], [7.046, 5.103, 19.254], [6.588, -0.086, 19.756], [1.668, 5.267, 23.164], [5.262, 7.492, 17.901], [6.914, 2.673, 22.089], [-0.221, 3.176, 16.754], [5.202, 6.225, 19.434], [8.666, 5.267, 23.166], [5.055, 4.872, 17.781], [3.417, 5.164, 19.715], [5.172, 0.005, 23.18], [1.672, 1.262, 21.6], [3.552, 3.571, 18.44], [8.669, 9.044, 21.774], [1.672, 0.005, 23.178], [6.461, 1.183, 14.584], [-0.136, 8.972, 18.353], [1.579, 8.816, 15.749], [8.805, 1.321, 15.363], [5.108, 0.321, 20.242], [0.495, 1.419, 13.129], [4.977, 6.511, 15.428], [8.469, 7.402, 17.88], [9.073, 2.223, 16.626], [1.689, 10.372, 14.624], [2.035, 2.178, 17.748], [5.025, 6.372, 11.335], [3.013, 7.803, 13.435], [9.628, 5.897, 16.065], [8.741, 4.166, 13.171], [3.494, 8.578, 16.202], [4.111, 0.803, 15.744], [2.773, 5.361, 11.593], [7.525, 3.807, 16.092], [1.76, 4.571, 17.91]]}, "run_times": ["melt and quench of 2 cells with the learned potential PET-MAD, 64 runs (160 atoms): 2,158 to 6,108 s each on 4 vCPUs (AMD EPYC, Intel Xeon).", "r²SCAN relaxation, 128 runs (160 atoms): 242 to 1,417 s each on 16 vCPUs (AMD EPYC, Intel Xeon).", "HSE06 single point, 4 runs (160 atoms): 644 to 973 s each on 16 vCPUs (AMD EPYC, Intel Xeon)."]}